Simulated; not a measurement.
{"formula": "LaCuOS", "space_group": "P4/nmm", "property": "relaxed structure and ground state", "method": {"name": "SCAN", "program": "VASP 6.6.1", "in_general": "The crystal is relaxed with density functional theory in VASP, a plane-wave PAW code, using SCAN, a meta-GGA functional, with spin. DFT starts from a learned potential's guess (PET-MAD or PET-OMat) where that lies near the starting structure, and from the starting structure too where the guess goes far. A few collinear magnetic orders are tried wherever a moment survives, and the relaxation keeps the starting symmetry unless such an order lowers it. All this is at 0 K, for perfectly ordered crystals, without zero-point energy, spin–orbit coupling, a Hubbard U or long-range dispersion forces. VASP gives the energies, forces and stresses, and our own optimiser moves the atoms and the cell, with the stress corrected for the finite cutoff."}, "structure": {"origin_choice": 2, "cell": {"a": 3.966, "c": 8.517}, "sites": [["La", "2c", 0.25, 0.25, 0.3517], ["Cu", "2a", 0.75, 0.25, 0], ["O", "2b", 0.75, 0.25, 0.5], ["S", "2c", 0.25, 0.25, 0.8421]], "relaxed_in": "SCAN", "starting_structure": "a measured one from the Crystallography Open Database", "before_relaxation": {"space_group": "P4/nmm", "origin_choice": 2, "cell": {"a": 3.996, "c": 8.517}, "sites": [["La", "2c", 0.25, 0.25, 0.3522], ["Cu", "2a", 0.75, 0.25, 0], ["O", "2b", 0.75, 0.25, 0.5], ["S", "2c", 0.25, 0.25, 0.839]]}}, "values": {"volume_Å3_per_atom": 16.74, "density_g_per_cm3": 6.21, "formation_energy_eV_per_atom": -2.287, "band_gap_eV": 1.93, "least_direct_gap_eV": 1.93, "magnetic_order": "none"}, "measured": ["Measured at an unlisted temperature: a = 3.996 Å and c = 8.517 Å (Ueda and Hosono, Thin Solid Films 411, 115, 2002; COD 1532334). The relaxed volume is 1.5% smaller. In the measured cell, the relaxed fractional coordinates put every atom within 0.03 Å of its measured place."], "notes_on_the_results": {"notes": ["Relaxed LaCuOS: space group P4/nmm, 8 atoms in the primitive cell, 16.74 Å³ per atom, 6.21 g/cm³", "Neighbours: La has 4 O at 2.35 Å and 4 S at 3.25 Å. Cu has 4 S at 2.40 Å and 4 Cu at 2.80 Å [CuS₄ tetrahedron]. O has 4 La at 2.35 Å. S has 4 Cu at 2.40 Å and 4 La at 3.25 Å. The shortest La–Cu distance is 3.59 Å and La–La 3.77 Å.", "Formation energy: −2.287 eV per atom, from double hcp La (space group P6_3/mmc), fcc Cu (space group Fm-3m), O₂ molecules and orthorhombic S₈ (space group Fddd).", "Magnetism: no moments survive from a start with parallel spins.", "Band gap (SCAN): 1.93 eV, direct, at Γ."]}, "run_times": {"this_calculation": ["VASP, SCAN single point, 2 runs (8 atoms): 2.5 min (75 k-points, spin-polarised, light settings) and 6.5 min (144 k-points) on 4 vCPUs.", "The learned potential PET-OMat, finite-difference Hessian to precondition DFT's relaxation (8 atoms): 8 s on 4 vCPUs (AMD EPYC).", "VASP, SCAN relaxation (8 atoms, 75 k-points, 3 steps): 3.2 min on 16 vCPUs (Intel Xeon).", "VASP, SCAN single point with band energies (8 atoms, 64 k-points, bands at 66 k-points): 8.5 min on 4 vCPUs (AMD EPYC).", "Together these used 2.0 vCPU-hours."]}}